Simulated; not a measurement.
{"material": "amorphous SiO₂/largely crystalline HfO₂ with an oxide layer of 75% Mo and 25% Pb", "family": "dipole layers between amorphous silica and largely crystalline hafnia", "design": {"dopant": "Mo", "codopant": "Pb", "share": 25}, "added_cations_1e14_per_cm2": {"Mo": 5.44, "Pb": 1.81}, "method": "Learned potentials made this structure. NEP89 quenched the two films, and PET-MAD relaxed them, and then, with every mass set to 25 u, melted the middle of the stack at 5000 K, held it at 3200 K for 4.5 ps, cooled it to 1400 K in 9 ps and then to 100 K, and relaxed it. r²SCAN at 500 eV (PAW, Γ point, dipole correction) then relaxed it for up to 12 steps, towards 0.12 eV/Å. Atoms tagged 0 stayed where the potentials put them, and those tagged 2 moved as one body. The undoped stacks' and crystalline oxides' values were calculated beforehand in the DFT code, with the same PAW files. A threshold shift is the vacuum step of a blank, which is the same stack with a layer of HfO₂, less this stack's.", "check_against_measurements": "This method missed its check: for six elements, differences between mean shifts were 0.32 V off, where 0.25 was allowed and predicting no change gives 0.44. That supports a large change's direction, and not its size. The other quantities are unchecked. No measured shift was compared for Mo. No measured shift was compared for Pb.", "limits": "There is no silicon channel, gate metal or fixed charge, and the layer was put at the interface by hand. The potentials have no explicit long-range electrostatics. PET-MAD's energies favour large dipoles more than r²SCAN's do, so it probably exaggerates differences between layers. The slab's free faces can set its gap. The melt's height is fixed by an assumed volume for each oxide, which the added thickness mostly repeats.", "note": "This is one small glass. Its step scatters from glass to glass by 0.6 to 1.2 V, depending on the layer, so only the mean of many is a prediction. A state's shares are as the DFT code divides it among the atoms, and another division would give other shares.", "zero_of_the_shifts": "The blank only adds HfO₂ to HfO₂, which should shift nothing, yet its vacuum step lies 0.26 ± 0.05 V from that of the stack with no layer, for an unknown cause. So the zero of these shifts is unsure by about that much, and those from the blank were mostly more negative than the measured ones.", "threshold_shift_of_all_cells_V": {"mean": -0.467, "standard_error": 0.072, "cells": 124, "mean_from_the_stack_with_no_layer": -0.209}, "r2SCAN": {"vacuum_step_hafnia_less_silica_eV": -0.687, "slab_gap_eV": 2.862, "highest_filled_state_shares": {"O": 0.95, "Si": 0.0, "Hf": 0.05, "Mo": 0.0, "Pb": 0.0}, "lowest_empty_state_shares": {"O": 0.37, "Si": 0.0, "Hf": 0.03, "Mo": 0.58, "Pb": 0.02}, "threshold_shift_V": -0.774, "largest_force_left_eV_per_angstrom": 0.099, "dopants": {"Mo": {"effective_coordination_number": 3.81, "oxygen_bond_angstrom": 1.771, "share_of_its_oxygens_on_Si": 0.16, "share_of_its_oxygens_on_Hf": 0.4}, "Pb": {"effective_coordination_number": 3.47, "oxygen_bond_angstrom": 2.383, "share_of_its_oxygens_on_Si": 0.0, "share_of_its_oxygens_on_Hf": 0.38}}, "Si_O_Si_bridges": 46, "oxygens_on_one_Si": 4, "O_O_bonds": 0}, "structure_from_the_learned_potentials": {"cell_angstrom": [10.5, 10.5, 31.0], "elements": "O Si O O O O O O O O O O O Si Si Si O O Si Si O O O O Si Si O Si Si O Si O Si O O O O Si O Si Si O O O Si O O O O O Si O O O O O O O Si O Si O Si O O Si Si Si Si O O O Hf O O Hf Hf O O O O O O O O O O O O Hf O O O Hf O Hf O O O O O O Hf O Hf O O Hf Hf Hf O O Hf O O O Hf Hf O O O O Hf O Hf Hf O Hf O Hf O Hf O O Hf Hf O O O Hf O O O Hf O O Mo O O O O O O Mo Mo O O Mo O Mo O O O O Pb O O Mo Pb O O O", "tags": "0110011100010000110011011111000110010011100000101001011000011110001100111112112222211121222111121121222111221121222211221121212211222112221112121111111111111111111111111111", "positions_angstrom": [[9.02, 7.674, 6.327], [8.406, 7.789, 12.377], [1.197, 4.969, 10.199], [6.569, 7.898, 8.937], [5.704, 0.952, 7.979], [5.367, 9.865, 16.862], [7.314, 6.644, 12.777], [2.689, 1.772, 9.934], [7.184, 9.766, 6.389], [5.627, 4.313, 5.761], [6.888, 3.154, 7.646], [10.267, 4.849, 12.557], [9.786, 10.264, 6.287], [10.114, 6.482, 6.665], [3.222, 9.884, 6.607], [6.782, 3.162, 6.018], [9.939, 7.432, 12.96], [1.987, 5.938, 13.204], [4.653, 4.762, 7.027], [9.652, 3.538, 6.302], [5.772, 6.144, 10.676], [1.981, 9.844, 10.421], [3.261, 10.345, 8.159], [5.849, 2.629, 10.072], [6.192, 5.635, 12.147], [1.854, 6.453, 10.066], [3.191, 6.364, 10.968], [0.356, 6.05, 13.446], [9.175, 4.836, 8.924], [6.327, 1.685, 5.527], [5.993, 0.391, 6.455], [7.026, 9.972, 10.419], [4.428, 1.052, 13.136], [0.166, 2.249, 6.16], [3.303, 5.57, 6.602], [3.103, 3.849, 11.821], [5.41, 5.811, 7.993], [2.508, 6.942, 7.019], [9.076, 1.165, 19.885], [6.369, 2.682, 11.638], [7.746, 8.772, 9.618], [2.224, 7.022, 8.612], [3.272, 8.268, 6.527], [9.987, 6.098, 8.257], [8.67, 9.215, 6.818], [1.891, 0.118, 5.986], [8.528, 7.887, 10.751], [4.352, 3.371, 7.863], [7.411, 1.451, 11.974], [10.084, 5.055, 5.855], [0.534, 0.724, 6.689], [9.387, 4.045, 10.312], [1.067, 7.062, 6.308], [5.386, 10.358, 12.546], [6.879, 4.165, 12.017], [8.748, 9.251, 8.439], [8.274, 3.358, 5.446], [9.363, 3.619, 7.885], [5.638, 2.512, 8.452], [5.181, 2.42, 12.713], [6.929, 10.378, 11.983], [4.753, 5.598, 12.951], [0.204, 4.113, 11.195], [4.597, 10.316, 5.887], [0.81, 0.624, 8.319], [6.348, 6.304, 9.192], [2.446, 2.4, 11.432], [3.258, 5.416, 12.293], [2.168, 0.381, 9.209], [7.698, 5.417, 9.188], [7.813, 9.272, 12.837], [0.844, 2.67, 11.54], [0.083, 7.669, 20.134], [8.924, 8.929, 19.986], [7.236, 8.896, 21.904], [1.986, 0.801, 25.122], [1.981, 10.371, 21.382], [10.473, 7.443, 18.042], [3.735, 7.199, 25.553], [3.735, 10.006, 25.494], [7.234, 10.008, 25.502], [7.237, 1.95, 25.552], [3.736, 4.757, 25.499], [7.19, 0.949, 21.64], [7.249, 3.633, 21.859], [7.181, 6.154, 21.818], [8.976, 4.804, 23.546], [3.806, 6.181, 21.412], [8.984, 7.525, 23.738], [8.985, 0.803, 25.124], [5.484, 10.052, 23.54], [3.977, 0.91, 21.05], [9.197, 2.635, 15.673], [5.56, 10.223, 21.403], [0.25, 6.216, 21.648], [1.986, 6.051, 25.126], [8.921, 6.43, 19.952], [1.655, 5.334, 16.95], [8.974, 10.052, 23.54], [9.065, 5.104, 17.128], [7.233, 4.759, 25.507], [5.484, 4.803, 23.545], [5.487, 0.802, 25.126], [3.769, 6.873, 18.2], [5.536, 4.845, 21.367], [3.669, 8.986, 21.912], [3.735, 1.947, 25.552], [0.236, 3.388, 24.026], [0.165, 2.386, 20.197], [1.978, 5.055, 21.483], [1.983, 4.799, 23.544], [0.236, 0.945, 21.734], [3.737, 8.637, 24.023], [1.986, 2.273, 23.734], [5.486, 7.524, 23.74], [1.983, 10.048, 23.539], [3.596, 7.768, 20.195], [8.958, 5.085, 21.469], [0.233, 10.007, 25.492], [0.236, 7.199, 25.552], [6.397, 0.478, 19.289], [0.23, 8.932, 21.849], [0.236, 8.636, 24.022], [10.374, 10.113, 12.337], [7.236, 3.393, 24.029], [9.004, 10.315, 21.442], [7.237, 7.201, 25.554], [3.736, 3.388, 24.026], [0.338, 3.667, 21.846], [7.378, 2.354, 20.1], [0.237, 1.948, 25.551], [8.984, 6.054, 25.129], [5.488, 2.275, 23.74], [3.68, 1.593, 17.823], [7.264, 7.554, 20.31], [5.486, 6.052, 25.13], [8.986, 2.276, 23.738], [0.234, 4.758, 25.497], [5.383, 8.675, 20.064], [3.598, 2.474, 19.729], [3.64, 3.662, 21.795], [1.985, 7.522, 23.736], [1.871, 1.335, 19.897], [7.235, 8.642, 24.026], [0.03, 5.907, 14.994], [3.958, 4.194, 18.117], [3.1, 1.529, 16.106], [7.536, 2.814, 17.994], [0.183, 8.581, 15.614], [8.31, 7.462, 16.041], [5.971, 5.962, 19.663], [8.094, 10.427, 16.905], [0.8, 7.474, 10.758], [9.096, 3.347, 17.261], [2.659, 5.376, 18.297], [2.944, 1.241, 12.471], [8.979, 3.705, 20.013], [9.959, 7.163, 16.335], [0.059, 2.729, 18.095], [6.743, 9.848, 17.848], [4.238, 0.872, 14.736], [1.944, 8.937, 19.938], [2.169, 8.805, 13.08], [5.501, 3.199, 20.04], [9.844, 0.275, 15.128], [2.021, 3.932, 19.702], [1.556, 0.72, 16.004], [1.084, 9.019, 11.812], [6.02, 6.022, 17.473], [7.009, 8.053, 18.21], [2.829, 3.115, 15.62], [1.862, 6.392, 19.78]]}, "structure_after_r2SCAN": {"cell_angstrom": [10.5, 10.5, 31.0], "elements": "O Si O O O O O O O O O O O Si Si Si O O Si Si O O O O Si Si O Si Si O Si O Si O O O O Si O Si Si O O O Si O O O O O Si O O O O O O O Si O Si O Si O O Si Si Si Si O O O Hf O O Hf Hf O O O O O O O O O O O O Hf O O O Hf O Hf O O O O O O Hf O Hf O O Hf Hf Hf O O Hf O O O Hf Hf O O O O Hf O Hf Hf O Hf O Hf O Hf O O Hf Hf O O O Hf O O O Hf O O Mo O O O O O O Mo Mo O O Mo O Mo O O O O Pb O O Mo Pb O O O", "tags": "0110011100010000110011011111000110010011100000101001011000011110001100111112112222211121222111121121222111221121222211221121212211222112221112121111111111111111111111111111", "positions_angstrom": [[9.02, 7.674, 6.327], [8.395, 7.803, 12.37], [1.226, 4.953, 10.171], [6.569, 7.898, 8.937], [5.704, 0.952, 7.979], [6.108, 10.292, 16.54], [7.34, 6.628, 12.784], [2.682, 1.775, 9.929], [7.184, 9.766, 6.389], [5.627, 4.313, 5.761], [6.888, 3.154, 7.646], [10.312, 4.906, 12.544], [9.786, 10.264, 6.287], [10.114, 6.482, 6.665], [3.222, 9.884, 6.607], [6.782, 3.162, 6.018], [9.947, 7.486, 12.921], [2.031, 5.997, 13.169], [4.653, 4.762, 7.027], [9.652, 3.538, 6.302], [5.785, 6.142, 10.677], [1.985, 9.822, 10.398], [3.261, 10.345, 8.159], [5.842, 2.631, 10.071], [6.218, 5.629, 12.14], [1.872, 6.443, 10.061], [3.222, 6.368, 10.94], [0.402, 6.116, 13.42], [9.175, 4.836, 8.924], [6.327, 1.685, 5.527], [5.993, 0.391, 6.455], [7.017, 9.976, 10.411], [4.429, 1.07, 13.132], [0.166, 2.249, 6.16], [3.303, 5.57, 6.602], [3.123, 3.867, 11.796], [5.41, 5.811, 7.993], [2.508, 6.942, 7.019], [9.335, 1.417, 19.834], [6.375, 2.68, 11.635], [7.741, 8.777, 9.618], [2.224, 7.022, 8.612], [3.272, 8.268, 6.527], [9.987, 6.098, 8.257], [8.67, 9.215, 6.818], [1.891, 0.118, 5.986], [8.512, 7.878, 10.744], [4.352, 3.371, 7.863], [7.411, 1.45, 11.968], [10.084, 5.055, 5.855], [0.534, 0.724, 6.689], [9.4, 4.065, 10.319], [1.067, 7.062, 6.308], [5.368, 10.376, 12.518], [6.898, 4.161, 12.006], [8.748, 9.251, 8.439], [8.274, 3.358, 5.446], [9.363, 3.619, 7.885], [5.638, 2.512, 8.452], [5.19, 2.436, 12.715], [6.917, 10.381, 11.974], [4.777, 5.599, 12.934], [0.224, 4.138, 11.191], [4.597, 10.316, 5.887], [0.81, 0.624, 8.319], [6.348, 6.304, 9.192], [2.454, 2.42, 11.424], [3.29, 5.432, 12.271], [2.168, 0.381, 9.209], [7.698, 5.417, 9.188], [7.77, 9.26, 12.831], [0.855, 2.694, 11.55], [0.333, 7.914, 20.068], [9.171, 9.183, 19.907], [7.501, 9.148, 21.84], [2.235, 1.056, 25.049], [2.234, 10.616, 21.306], [10.645, 7.655, 17.966], [3.984, 7.454, 25.481], [3.984, 10.261, 25.422], [7.483, 10.263, 25.429], [7.486, 2.205, 25.48], [3.984, 5.012, 25.427], [7.421, 1.19, 21.554], [7.507, 3.881, 21.786], [7.424, 6.405, 21.764], [9.224, 5.058, 23.473], [4.063, 6.414, 21.309], [9.233, 7.78, 23.666], [9.234, 1.058, 25.052], [5.733, 10.306, 23.468], [4.247, 1.143, 20.957], [9.438, 2.887, 15.61], [5.802, 10.445, 21.349], [0.505, 6.471, 21.579], [2.235, 6.306, 25.054], [9.171, 6.678, 19.902], [1.928, 5.66, 16.866], [9.223, 10.307, 23.468], [9.146, 5.34, 17.102], [7.482, 5.014, 25.435], [5.733, 5.058, 23.472], [5.736, 1.057, 25.053], [4.046, 7.106, 18.149], [5.797, 5.085, 21.287], [3.897, 9.228, 21.839], [3.984, 2.202, 25.479], [0.485, 3.643, 23.954], [0.418, 2.635, 20.133], [2.223, 5.306, 21.406], [2.232, 5.054, 23.471], [0.492, 1.195, 21.666], [3.986, 8.892, 23.951], [2.235, 2.528, 23.662], [5.734, 7.779, 23.668], [2.232, 10.303, 23.466], [3.836, 8.01, 20.112], [9.207, 5.325, 21.398], [0.482, 10.262, 25.419], [0.485, 7.454, 25.479], [6.731, 0.664, 19.166], [0.478, 9.183, 21.77], [0.485, 8.891, 23.95], [10.181, 10.124, 11.999], [7.484, 3.648, 23.956], [9.255, 10.562, 21.374], [7.486, 7.456, 25.482], [3.985, 3.643, 23.953], [0.575, 3.924, 21.77], [7.625, 2.589, 20.037], [0.486, 2.203, 25.478], [9.233, 6.308, 25.057], [5.737, 2.53, 23.668], [3.952, 1.725, 17.782], [7.513, 7.799, 20.264], [5.735, 6.307, 25.057], [9.234, 2.531, 23.665], [0.483, 5.012, 25.425], [5.636, 8.872, 20.045], [3.843, 2.741, 19.673], [3.884, 3.895, 21.705], [2.234, 7.777, 23.664], [2.129, 1.597, 19.84], [7.484, 8.897, 23.954], [0.11, 6.013, 14.972], [4.154, 4.363, 18.039], [3.224, 1.64, 16.14], [7.785, 2.95, 17.911], [0.415, 8.715, 15.504], [8.486, 7.713, 15.976], [6.276, 6.172, 19.579], [8.819, 10.629, 17.032], [0.8, 7.434, 10.75], [9.315, 3.575, 17.207], [2.937, 5.632, 18.213], [2.948, 1.269, 12.467], [9.213, 3.954, 19.923], [10.136, 7.365, 16.271], [0.302, 3.005, 18.022], [7.278, 10.129, 17.746], [4.244, 0.892, 14.728], [2.189, 9.191, 19.854], [1.941, 8.996, 13.116], [5.76, 3.431, 19.968], [10.107, 0.492, 15.144], [2.256, 4.191, 19.631], [1.672, 0.83, 16.19], [0.97, 9.041, 11.74], [6.465, 6.241, 17.385], [7.266, 8.334, 18.158], [2.922, 3.209, 15.615], [2.103, 6.639, 19.693]]}, "run_times": ["melt and quench of 2 cells with the learned potential PET-MAD, 64 runs (172 atoms): 2,298 to 9,386 s each on 4 vCPUs (AMD EPYC, Intel Xeon).", "r²SCAN relaxation, 128 runs (172 atoms): 112 to 1,208 s each on 16 vCPUs (AMD EPYC, Intel Xeon).", "HSE06 single point, 4 runs (172 atoms): 526 to 946 s each on 16 vCPUs (AMD EPYC, Intel Xeon)."]}